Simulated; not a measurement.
{"formula": "VNi3Ga2", "space_group": "P4/mmm", "property": "altermagnetism and spin splitting", "method": {"name": "r²SCAN", "program": "dft", "known_error": "Its classing of a given order agreed with a second analysis for all 137 antiferromagnets in our tests, so it is as sure as the calculated order and structure."}, "notes": ["The remaining notes are on the crystal's structure and ground state.", "r²SCAN can give a metal moments that are too large, or that the real one lacks, and can choose the wrong order."], "structure": {"cell": {"a": 2.786, "c": 9.275}, "sites": [["V", "1a", 0, 0, 0], ["Ni", "1d", 0.5, 0.5, 0.5], ["Ni", "2h", 0.5, 0.5, 0.1748], ["Ga", "2g", 0, 0, 0.335]], "relaxed_in": "r²SCAN", "starting_structure": "a calculated one from the Alexandria database"}, "values": {"is_altermagnet": false, "largest_spin_moment_within_a_sphere_μB": 1.22}, "ground_state": {"method": "r²SCAN", "program": "dft", "energy_above_hull_meV_per_atom": 56, "magnetic_order": "antiferromagnetic"}, "notes_on_the_results": {"notes": ["In the calculated order, spins are parallel out to 8.81 Å, and opposed in all of the V–V pairs at 9.28 Å and in all at 9.68 Å. The real crystal's pattern can be another.", "It isn't an altermagnet, since a translation takes one spin's atoms to the other's, which makes the two spins' bands the same at every k-point. None of the orders that were searched is one."]}}